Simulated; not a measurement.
{"material": "PtSeTe on SnS₂", "family": "stacked monolayers of unlike semiconductors", "design": {"first": "SnS2", "second": "PtSeTe"}, "what": "The band offsets of one monolayer on another. The barrier for an electron is the second sheet's conduction edge less the first's, and for a hole the first's valence edge less the second's. Where a sheet's two faces are of different elements, the one named last faces the other sheet. A polar sheet's free structure may be given either way up. No sheet's stability was tested. Structures are Cartesian, in Å.", "method": "Each free sheet is relaxed in r²SCAN+rVV10 within its structure type, after a rough relaxation in PBEsol. Its band edges against the vacuum are HSE06's, with r²SCAN's shift by spin–orbit coupling. A slightly strained common cell, relaxed in r²SCAN+rVV10, adds the dipole that joining makes. It stands for a twisted or incommensurate stack, on which the spacing and binding depend. The sheets' mixing of states and screening of each other are left out, as are excitons, and an alloy is one ordered cell. All is in VASP, without spin polarisation.", "check_against_measurements": {"summary": "No barrier for electrons was scored against a measurement in this family. Five between dichalcogenides of Mo, W or Pt were missed by 0.07 eV on average (Baranowski 2017, Li 2021, Catanzaro 2023, Zhao 2024, Zhang 2025). The one that was found for another sheet, from MoS₂ into BN, is converted from two measurements for holes that disagree (Xing 2020, Huberich 2026), and the calculation is 1.3 eV under their mean. The barrier for holes failed its check, mostly through doubtful measurements that it missed by up to 2.8 eV, as from WSe₂ into SnS₂ (Zribi 2019). It was 0.4 to 0.5 eV too small into BN from three dichalcogenides (Ulstrup 2019, Sushko 2020, Magorrian 2022), and 0.4 too large from MoSe₂ into PbI₂ (Xiao 2020). From WS₂ into GaS it is 0.97 eV, against 0.58 for stoichiometric GaS and 0.92 for a sulphur-poor film (Lu 2021). The least change below is a guess from those misses. No binding energy was checked.", "properties": {"barrier for electrons": {"bar": "unchecked", "least_change_taken_as_resolved": "0.6 eV"}}, "failed": {"barrier for holes": "an error in a change of 1.12 eV, against a bar of 0.35 and 1.07 for predicting no change, mostly through three doubtful measurements among nine"}}, "caution": "Some of these results are doubtful; see the notes after them.", "first": {"name": "SnS2", "formula": "SnS2", "structure_type": "octahedra, like CdI₂", "edges_against_the_facing_vacuum_eV": {"r2SCAN": {"valence": -7.094, "conduction": -5.125}, "HSE06": {"valence": -7.396, "conduction": -4.936}, "HSE06_with_spin_orbit_shift": {"valence": -7.391, "conduction": -4.934}}, "edges_in_this_cell's_zone": ["0.28 Å⁻¹ from Γ", "M"], "gap_eV": 2.457, "least_direct_gap_eV": 2.74, "vacuum_rise_from_far_to_facing_side_eV": 0.0, "before_relaxing": {"symbols": ["S", "Sn", "S"], "cell": [[3.4892, 0.0, 0.0], [-1.7446, 3.021736, 0.0], [0.0, 0.0, 16.753491]], "positions": [[-0.0, 2.014491, 7.0], [0.0, 0.0, 8.376745], [1.7446, 1.007245, 9.753491]]}, "relaxed": {"symbols": ["S", "Sn", "S"], "cell": [[3.656027, 0.0, 0.0], [-1.828014, 3.166213, 0.0], [0.0, 0.0, 16.933342]], "positions": [[-0.0, 2.110808, 7.0], [-0.0, 0.0, 8.466671], [1.828014, 1.055404, 9.933342]]}}, "second": {"name": "PtSeTe", "formula": "PtTeSe", "structure_type": "octahedra, like CdI₂", "edges_against_the_facing_vacuum_eV": {"r2SCAN": {"valence": -4.976, "conduction": -3.849}, "HSE06": {"valence": -5.115, "conduction": -3.682}, "HSE06_with_spin_orbit_shift": {"valence": -4.844, "conduction": -3.713}}, "edges_in_this_cell's_zone": ["Γ", "0.82 Å⁻¹ from Γ"], "gap_eV": 1.131, "least_direct_gap_eV": 1.656, "vacuum_rise_from_far_to_facing_side_eV": -0.883, "before_relaxing": {"symbols": ["Se", "Pt", "Te"], "cell": [[3.6608, 0.0, 0.0], [-1.8304, 3.170346, 0.0], [0.0, 0.0, 17.188142]], "positions": [[-0.0, 2.113564, 7.0], [0.0, 0.0, 8.444454], [1.8304, 1.056782, 10.188142]]}, "relaxed": {"symbols": ["Se", "Pt", "Te"], "cell": [[3.832608, 0.0, 0.0], [-1.916304, 3.319136, 0.0], [0.0, 0.0, 16.727501]], "positions": [[-0.0, 2.212757, 7.0], [-0.0, 0.0, 8.309944], [1.916304, 1.106379, 9.727501]]}}, "alignment": "type II or III, which this method doesn't settle. In the free sheets the conduction edge of SnS₂ is 0.09 eV below the valence edge of PtSeTe, and with the dipole it is 0.18 eV above", "barriers_from_first_into_second_eV": {"electron": 0.949, "hole": -2.275}, "stack": {"principal_strains": [[0.0036, 0.0036], [-0.0036, -0.0036]], "spacing_A": 3.599, "rigid_binding_meV_per_A2": 13.39, "rise_of_second_sheet_by_the_dipole_eV": -0.272, "before_relaxing": {"symbols": ["S", "Sn", "S", "S", "Sn", "S", "S", "Sn", "S", "S", "Sn", "S", "S", "Sn", "S", "S", "Sn", "S", "S", "Sn", "S", "S", "Sn", "S", "S", "Sn", "S", "S", "Sn", "S", "S", "Sn", "S", "S", "Sn", "S", "S", "Sn", "S", "Se", "Pt", "Te", "Se", "Pt", "Te", "Se", "Pt", "Te", "Se", "Pt", "Te", "Se", "Pt", "Te", "Se", "Pt", "Te", "Se", "Pt", "Te", "Se", "Pt", "Te", "Se", "Pt", "Te", "Se", "Pt", "Te", "Se", "Pt", "Te", "Se", "Pt", "Te"], "cell": [[13.229354, 0.0, 0.0], [-6.614678, 11.456956, 0.0], [0.0, 0.0, 23.152843]], "positions": [[-1.526466, 9.106811, 7.0], [-3.052929, 10.575652, 8.466671], [-3.561751, 8.519275, 9.933342], [2.035283, 8.225507, 7.0], [0.50882, 9.694347, 8.466671], [-2e-06, 7.63797, 9.933342], [5.597033, 7.344203, 7.0], [4.070569, 8.813043, 8.466671], [3.561748, 6.756666, 9.933342], [9.158782, 6.462898, 7.0], [7.632319, 7.931739, 8.466671], [7.123497, 5.875362, 9.933342], [-0.508823, 5.581594, 7.0], [-2.035286, 7.050434, 8.466671], [-2.544108, 4.994057, 9.933342], [3.052927, 4.70029, 7.0], [1.526463, 6.16913, 8.466671], [1.017641, 4.112753, 9.933342], [6.614676, 3.818985, 7.0], [5.088212, 5.287826, 8.466671], [4.579391, 3.231449, 9.933342], [10.176425, 2.937681, 7.0], [8.649962, 4.406521, 8.466671], [8.14114, 2.350145, 9.933342], [0.50882, 2.056377, 7.0], [-1.017643, 3.525217, 8.466671], [11.702889, 1.46884, 9.933342], [4.07057, 1.175073, 7.0], [2.544106, 2.643913, 8.466671], [2.035284, 0.587536, 9.933342], [7.632319, 0.293768, 7.0], [6.105855, 1.762609, 8.466671], [-1.017645, 11.163187, 9.933342], [4.57939, 10.86942, 7.0], [9.667605, 0.881304, 8.466671], [2.544105, 10.281883, 9.933342], [-5.088215, 9.988116, 7.0], [0.0, 0.0, 8.466671], [6.105854, 9.400579, 9.933342], [4.719784, 7.807971, 16.152843], [3.617337, 9.717463, 14.842899], [2.514892, 7.80797, 13.425342], [8.027122, 5.898478, 16.152843], [6.924676, 7.807971, 14.842899], [5.82223, 5.898478, 13.425342], [-1.894893, 7.807971, 16.152843], [-2.99734, 9.717463, 14.842899], [-4.099785, 7.80797, 13.425342], [1.412445, 5.898478, 16.152843], [0.309999, 7.807971, 14.842899], [-0.792447, 5.898478, 13.425342], [4.719784, 3.988986, 16.152843], [3.617338, 5.898478, 14.842899], [2.514892, 3.988985, 13.425342], [8.027123, 2.079493, 16.152843], [6.924677, 3.988985, 14.842899], [5.822231, 2.079492, 13.425342], [11.334462, 0.17, 16.152843], [10.232015, 2.079493, 14.842899], [9.12957, 0.17, 13.425342], [-1.894893, 3.988986, 16.152843], [-2.997339, 5.898478, 14.842899], [9.129569, 3.988985, 13.425342], [1.412446, 2.079493, 16.152843], [0.31, 3.988985, 14.842899], [-0.792446, 2.079492, 13.425342], [4.719785, 0.17, 16.152843], [3.617338, 2.079493, 14.842899], [2.514893, 0.17, 13.425342], [1.412445, 9.717463, 16.152843], [6.924677, 0.17, 14.842899], [-0.792447, 9.717463, 13.425342], [-5.202232, 9.717463, 16.152843], [0.31, 0.17, 14.842899], [5.82223, 9.717463, 13.425342]]}, "relaxed": {"symbols": ["S", "Sn", "S", "S", "Sn", "S", "S", "Sn", "S", "S", "Sn", "S", "S", "Sn", "S", "S", "Sn", "S", "S", "Sn", "S", "S", "Sn", "S", "S", "Sn", "S", "S", "Sn", "S", "S", "Sn", "S", "S", "Sn", "S", "S", "Sn", "S", "Se", "Pt", "Te", "Se", "Pt", "Te", "Se", "Pt", "Te", "Se", "Pt", "Te", "Se", "Pt", "Te", "Se", "Pt", "Te", "Se", "Pt", "Te", "Se", "Pt", "Te", "Se", "Pt", "Te", "Se", "Pt", "Te", "Se", "Pt", "Te", "Se", "Pt", "Te"], "cell": [[13.229354, 0.0, 0.0], [-6.614678, 11.456956, 0.0], [0.0, 0.0, 23.276965]], "positions": [[-1.523364, 9.107288, 7.003702], [-3.051992, 10.575046, 8.46134], [-3.554475, 8.529559, 9.929459], [2.036147, 8.223088, 7.004306], [0.509138, 9.693245, 8.466677], [0.00255, 7.640422, 9.937777], [5.595869, 7.342586, 7.004367], [4.069255, 8.812535, 8.462361], [3.566403, 6.750876, 9.935421], [9.160498, 6.465204, 7.004692], [7.633362, 7.93157, 8.460877], [7.130741, 5.875332, 9.933118], [-0.508941, 5.582875, 7.004461], [-2.033766, 7.050401, 8.465442], [-2.544199, 4.99727, 9.936602], [3.05003, 4.699776, 7.005281], [1.526111, 6.169364, 8.466922], [1.009281, 4.113747, 9.937695], [6.614232, 3.819128, 7.007139], [5.088241, 5.288652, 8.467169], [4.577319, 3.232376, 9.936776], [10.177411, 2.939902, 7.007016], [8.651003, 4.406171, 8.468253], [8.140875, 2.34942, 9.93791], [0.507735, 2.058254, 7.001832], [-1.016378, 3.526721, 8.465126], [11.696515, 1.462676, 9.927974], [4.070681, 1.175202, 7.005877], [2.543725, 2.645821, 8.46461], [2.028074, 0.591958, 9.923248], [7.634527, 0.292364, 7.006628], [6.10538, 1.76304, 8.468774], [-1.017234, 11.169279, 9.934283], [4.579371, 10.869028, 7.001845], [9.667401, 0.88067, 8.466089], [2.545948, 10.273052, 9.935394], [-5.087867, 9.988431, 7.0], [0.000132, 0.00059, 8.455824], [6.11082, 9.396353, 9.920893], [4.717377, 7.80881, 16.275695], [3.612624, 9.718013, 14.960674], [2.51007, 7.809767, 13.528059], [8.027062, 5.896682, 16.274482], [6.922378, 7.806287, 14.961416], [5.815923, 5.898891, 13.530046], [-1.893923, 7.805481, 16.276325], [-2.997047, 9.714028, 14.961302], [-4.102838, 7.80186, 13.536433], [1.412327, 5.899301, 16.276965], [0.3086, 7.807155, 14.958327], [-0.790233, 5.898035, 13.525639], [4.71971, 3.990107, 16.274628], [3.61622, 5.89918, 14.95812], [2.516558, 3.990714, 13.528406], [8.026982, 2.079759, 16.273526], [6.923708, 3.987827, 14.955341], [5.823276, 2.076945, 13.52646], [11.333279, 0.170727, 16.275161], [10.23111, 2.080583, 14.957502], [9.129817, 0.173669, 13.529641], [-1.893311, 3.988875, 16.275847], [-2.996618, 5.895856, 14.958275], [9.129576, 3.990422, 13.526602], [1.414427, 2.081852, 16.275651], [0.31087, 3.989978, 14.959444], [-0.786886, 2.084872, 13.535338], [4.720141, 0.168838, 16.274679], [3.618856, 2.080612, 14.958485], [2.519937, 0.165731, 13.540182], [1.409899, 9.716769, 16.27597], [6.923873, 0.169369, 14.956412], [-0.791989, 9.711725, 13.528778], [-5.202212, 9.716233, 16.275669], [0.310786, 0.171273, 14.963144], [5.818066, 9.721005, 13.543183]]}}, "notes_on_the_results": {"warnings": ["Whatever its alignment is said to be, the junction has next to no gap, by HSE06's or r²SCAN's edges or at the k-points of the strained stack. Electrons can then cross between the sheets, which the stack's coarse k-mesh counts badly, so the dipole, the barriers and the type of alignment are unreliable."]}, "run_times": ["r²SCAN+rVV10 relaxation of a free sheet in VASP, on 9×9 k-points (3 atoms): 256 s on 16 vCPUs (AMD EPYC).", "r²SCAN and HSE06 bands of a free sheet in VASP, on 18×18 k-points (3 atoms): 174 s on 16 vCPUs (Intel Xeon).", "r²SCAN bands of a free sheet with spin–orbit coupling in VASP, on 36×36 k-points (3 atoms): 240 s on 16 vCPUs (Intel Xeon).", "r²SCAN+rVV10 relaxation of a free sheet in VASP, on 8×8 k-points (3 atoms): 278 s on 16 vCPUs (AMD EPYC).", "r²SCAN and HSE06 bands of a free sheet in VASP, on 12×12 k-points (3 atoms): 87 s on 16 vCPUs (Intel Xeon).", "r²SCAN bands of a free sheet with spin–orbit coupling in VASP, on 24×24 k-points (3 atoms): 518 s on 16 vCPUs (AMD EPYC).", "r²SCAN+rVV10 search for the stack's spacing in VASP, on 2×2 k-points (75 atoms): 883 s on 60 vCPUs (AMD EPYC).", "r²SCAN+rVV10 relaxation of the stack in VASP, on 2×2 k-points (75 atoms): 1,327 s on 60 vCPUs (AMD EPYC).", "r²SCAN+rVV10 energy and dipole of the stack in VASP, on 2×2 k-points (75 atoms): 876 s on 60 vCPUs (AMD EPYC).", "r²SCAN+rVV10 energy and dipole of the stack's lower sheet in VASP, on 2×2 k-points (39 atoms): 271 s on 60 vCPUs (AMD EPYC).", "r²SCAN+rVV10 energy and dipole of the stack's upper sheet in VASP, on 2×2 k-points (36 atoms): 265 s on 60 vCPUs (Intel Xeon)."]}